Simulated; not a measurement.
{"formula": "InMoO4", "space_group": "P2_1/c", "property": "band gap and magnetic moments under pressure", "method": {"name": "r²SCAN+U (U = 2.7 eV on Mo), from cells of slightly less and more volume with the shape and atoms relaxed, at 0 K", "program": "dft", "known_error": "In our tests of r²SCAN on nine mostly stiff crystals without moments, the gap's dE/d ln V was on average 1.0 eV from the measured one and its dE/dP 7 meV per GPa, though a soft crystal's error per GPa can be many times that, and those tests say nothing of a magnet's slopes."}, "notes": ["The remaining notes are on the crystal's structure and ground state.", "The gap in r²SCAN+U may be too narrow, but a U on Mo or W can also open a gap in a crystal that is really a metal.", "r²SCAN+U can choose the wrong magnetic order, or give one to a crystal that really has none.", "A U can give moments to a compound with one d electron that really has none, as it does the metal SrVO₃, and VO₂, whose ions really pair."], "caution": "Some of these results are doubtful; see the notes after them.", "values": {"gap_slope_with_pressure_meV_per_GPa": null, "gap_slope_with_log_volume_eV": null, "least_direct_gap_slope_with_log_volume_eV": null, "log_moment_slope_with_log_volume": 0.27, "hydrostatic_bulk_modulus_GPa": 171}, "structure": {"cell": {"a": 7.453, "b": 5.256, "c": 7.497, "beta": 101.06}, "sites": [["In", "4e", 0.1613, 0.2385, 0.3469], ["Mo", "4e", 0.3291, 0.748, 0.6679], ["O", "4e", 0.1026, 0.5738, 0.1884], ["O", "4e", 0.1954, 0.0547, 0.091], ["O", "4e", 0.3103, 0.6071, 0.9275], ["O", "4e", 0.4429, 0.1006, 0.7916]], "relaxed_in": "r²SCAN+U (U = 2.7 eV on Mo)", "starting_structure": "a calculated one from the Alexandria database"}, "ground_state": {"method": "r²SCAN+U", "program": "dft", "energy_above_hull_meV_per_atom": 26, "band_gap_eV": 1.35, "magnetic_order": "ferromagnetic"}, "notes_on_the_results": {"notes": ["With 2% less and more volume (steps of 0.02 in ln V), and the shape and atoms relaxed, in the same magnetic order, the pressure changes by +3.60 and −3.25 GPa, which is a bulk modulus of 171 GPa. Each 1% of volume changes a by 0.39%, b by 0.27% and c by 0.35%, and the angles too.", "The r²SCAN+U gap changes by −17 meV when squeezed and by +25 meV when stretched. Those make no single slope. The squeezed side alone gives a dE/d ln V of 0.85 eV and the stretched side 1.27, and neither counts as a result.", "The least direct gap changes by −3 meV when squeezed and by +13 meV when stretched. Those make no single slope. The squeezed side alone gives a dE/d ln V of 0.15 eV and the stretched side 0.65, and neither counts as a result.", "The integral of the spin density's size, which is 0.20 μB per atom, changes by −0.55% when squeezed and by +0.53% when stretched, so d ln m/d ln V is 0.27. The net moment doesn't change.", "The remaining notes are on the crystal's structure and ground state.", "Another structure of this formula, one from Alexandria in space group Cmmm, lies 18 meV per atom below the crystal."]}, "run_times": {"this_property": ["r²SCAN+U relaxation in a fixed cell, 9 runs (24 atoms, 128 k-points, spin-polarised): from 52 s (2 steps) to 3.0 min (7 steps) on 16 vCPUs (Intel Xeon), summing to 17 min.", "r²SCAN+U single point with band energies, 3 runs (24 atoms, 128 k-points, spin-polarised): from 46 s to 61 s (both of those: bands at 64 k-points) on 16 vCPUs (Intel Xeon), summing to 2.6 min.", "Together these used 5.2 vCPU-hours."]}}